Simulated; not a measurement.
{"formula": "La3MnAlSe7", "space_group": "P6_3", "property": "band gap", "method": {"name": "HSE06, without phonons or spin–orbit coupling", "program": "dft", "known_error": "In our tests on eight chalcogenides of divalent manganese, HSE06 missed the measured gap by 0.3 eV on average, and was about 1 eV too narrow in the one oxide."}, "notes": ["HSE06's band edges were sought on its k-mesh, at points where the ground state's bands lie at or near their edges, and where its own levels pointed to a narrower gap. So a place that symmetry doesn't fix is usually taken from those bands, and is only rough.", "Excitations within a partly filled d shell can absorb light far below this gap.", "Coordinates of k are in the reciprocal axes of the conventional cell.", "The remaining notes are on the crystal's structure and ground state.", "r²SCAN+rVV10 can choose the wrong magnetic order, or give one to a crystal that really has none."], "structure": {"cell": {"a": 10.582, "c": 6.339}, "sites": [["La", "6c", 0.1456, 0.3749, 0], ["Mn", "2a", 0, 0, 0.2841], ["Al", "2b", "1/3", "2/3", 0.4156], ["Se", "2b", "1/3", "2/3", 0.7855], ["Se", "6c", 0.0942, 0.2391, 0.5428], ["Se", "6c", 0.0949, 0.5755, 0.2724]], "relaxed_in": "r²SCAN+rVV10", "starting_structure": "a guess, made by putting other elements into another crystal's structure, and relaxing or resizing it with learned potentials"}, "values": {"band_gap_eV": 2.82, "gap_type": "indirect", "valence_top_at": "near k = (0, 0, 0.47)", "conduction_bottom_at": "near k = (0.32, 0.32, 0.5)", "least_direct_gap_eV": 2.92, "least_direct_gap_at": "A"}, "ground_state": {"method": "r²SCAN+rVV10", "program": "dft", "energy_above_hull_meV_per_atom": 0, "band_gap_eV": 1.98, "magnetic_order": "antiferromagnetic"}, "run_times": {"this_property": ["HSE06 single point with band energies (24 atoms, 16 k-points, bands at 3 k-points, spin-polarised): 2.3 min on 32 vCPUs (AMD EPYC)."]}}